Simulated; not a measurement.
{"formula": "NiO", "space_group": "Fm-3m", "property": "the elastic constants, and the bulk, shear and Young's moduli", "method": {"name": "small strains, starting from the crystal as relaxed in BEEF-vdW", "program": "VASP 6.6.1", "run_in": "BEEF-vdW", "as_run": ["VASP strained the relaxed crystal, in BEEF-vdW."], "in_general": "The cell is strained slightly along each independent direction, its atoms are relaxed, and the elastic constants are read from the stresses, in the ground state's own method and magnetic order. The moduli are Hill's means for a dense polycrystal at 0 K. They say how a perfect crystal gives at first, and nothing of when it yields or breaks. Our DFT code, VASP or ABINIT gives the forces and stresses, and our own scripts fit the constants to them. Outside our DFT code they also relax the atoms, and they correct VASP's stress for its cutoff."}, "notes": ["VASP strained the relaxed crystal, in BEEF-vdW."], "structure": {"cell": {"a": 4.228}, "sites": [["Ni", "4a", 0, 0, 0], ["O", "4b", 0.5, 0.5, 0.5]], "relaxed_in": "BEEF-vdW", "starting_structure": "a measured one from the Crystallography Open Database"}, "values": {"bulk_modulus_in_GPa": 180, "shear_modulus_in_GPa": 77, "Young's_modulus_in_GPa": 201}, "notes_on_the_results": {"notes": ["Elastic constants in GPa (atoms relaxed under strains of about 1%, averaged over magnetic domains): C₁₁ = 318, C₁₂ = 111, C₄₄ = 62.5.", "A polycrystal, by Hill's mean: bulk modulus 180 GPa, shear modulus 76.6 GPa, Young's modulus 201 GPa, Poisson's ratio 0.31."]}, "run_times": {"this_calculation": ["The learned potential PET-OMat, finite-difference Hessian to precondition DFT's relaxation, 5 runs (4 atoms): 1 to 2 s each on 4 vCPUs (AMD EPYC), summing to 6 s.", "VASP, BEEF-vdW relaxation in a fixed cell for the elastic constants, 5 runs (4 atoms, 500 k-points, spin-polarised, 1 step): 37 s to 1.9 min each on 16 vCPUs, summing to 6.5 min.", "Together these used 1.7 vCPU-hours."]}}